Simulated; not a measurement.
{"subject": "A step of wet etching: the Si–O bond of Si(OH)₃–OSi(CH₃)₃, attacked in water by HF₂⁻, with 3 further water molecules", "context": "The cluster is a free molecule that stands for one site of a silylated oxide or low-k film, with no lattice to hold it. The etchant is met in buffered and dilute HF. Clusters and etchants are crossed systematically, so this needn't be a workable etch, and one step's rate isn't a film's etch rate.", "cluster_smiles": "C[Si](C)(C)[O:2][Si:1](O)(O)O", "etchant_smiles": "[F-:3].F", "numbered_atoms": "1 is the centre, 2 leaves it, and 3 or an atom like it attacks. Protons on N, O, S and halogens are free to move, so the names are of the starting forms.", "total_charge": -1, "method": {"search": "A learned potential (OrbMol-v2), with a correction for the solvent that we fitted to DFT, searched at random for the complexes, intermediates and saddles, with protons passing directly or by way of the other molecules. It kept only paths on which the named etchant breaks the named bond, though a water may bind the centre too, and which leave the cluster's other bonds whole. So an attack by another of the molecules, on another bond or on a capping group may be faster. Most of that search ran on a quicker network that we taught to copy the potential, which then refined the lowest. All structures are closed shells, so no path by way of radicals, or of the solid's own electrons and holes, was searched.", "structures_and_vibrations": "B3LYP-D4 in PySCF, in a C-PCM continuum of water with SMD's radii (but at least 2 Å for metals), then converged the lowest candidates, followed each saddle downhill to both its ends by relaxations in short steps, and gave the vibrations, by differences of its forces. Its basis is def2-SVP on H to F, and def2-TZVP on heavier atoms without the main groups' f functions, with diffuse functions on N, chalcogens and halogens. Every structure, vibration and energy here is from DFT or beyond. ", "energies": "Final energies are single points by PySCF, in the def2-TZVPD basis with density fitting, in SMD's continuum of water at 25 °C, with SMD18's radii for Br and I and at least 2 Å for each metal. Elements past Kr have def2's scalar-relativistic core potentials, and there is no other relativity, no spin–orbit coupling and no counterpoise correction. The second continuum is C-PCM, with 1.2 times the van der Waals radii (1.32 Å for H, and at least 2.4 Å for metals) and no surface tensions. The values in a vacuum are on the same structures. There most ions with two or more negative charges don't bind their last electrons, which only the basis holds in. CCSD(T) is a composite estimate of its basis limit in a vacuum, with ωB97M-V's solvation energy added: Hartree–Fock in quadruple zeta, MP2's correlation extrapolated from triple and quadruple zeta (both by PySCF), and Psi4's DLPNO-CCSD(T) less its local MP2 in triple zeta, with its normal cut-offs, but for a tight one on pairs and looser ones on triples. The bases are jun-cc-pV(n+d)Z for H, B to F and Al to Cl, cc-pwCVnZ for the d block, and aug-cc-pwCVnZ less its highest diffuse shell for the heavier p block, with core potentials from Cu on. The d block's outer cores and the heavier p block's d shells are correlated, and other cores are frozen. On 14 small reactions of ours, the local approximation was 0.014 eV (0.6% of their mean size) from canonical CCSD(T) on average, and at most 0.04 eV (3%), and bound every complex a little too weakly.", "charges_and_bond_orders": "Charges, Wiberg's bond orders (both in intrinsic atomic orbitals) and frontier levels are ωB97M-V's in SMD. Atoms are numbered by their lines in that point's own structure, and angles are in degrees.", "free_energies": "A free energy adds to each method's energy the zero-point and thermal terms of a rigid rotor and harmonic oscillator, with Grimme's free-rotor entropy for soft modes, at 1 mol/L. Each state is the lowest arrangement that was found for it, with no symmetry number or entropy of conformers, so values are for one bond. Changes of conformer and of hydrogen bonds, the moves of protons away from an intermediate's centre or within the reactants' and products' complexes, and a metal's uptake of water are all taken to be fast.", "barriers_and_rates": "The barrier is the largest rise in free energy along the path, from the separate reactants, their complex, or any intermediate that is reached before that rise's top. B3LYP-D4, with estimated thermal terms, judges which minima off the path are so reached. But where such a minimum seemed deep enough to raise the barrier, and its way in lay within about 30 kJ/mol of that top, ωB97M-V at 25 °C settles it for all methods. Every method's barrier is along the path that is lowest by ωB97M-V, which needn't be its own lowest. Rates are Eyring's, with no tunnelling or recrossing. The continuum is that of pure water at 25 °C at every temperature, which is a rough stand-in for a hot or concentrated bath, and its own entropy is counted in the energy. Bringing molecules together costs a gas's entropy here, so a barrier from the separate reactants probably grows too fast with temperature, by roughly 15 kJ/mol in 100 K, and these rates give no reliable activation energy."}, "known_errors": "These calculations missed their check against measurements, in every method. On 31 measured rates of molecules in water, ωB97M-V's barriers are 13 kJ/mol (17%) off on average, which is over a hundredfold in rate. It orders 49 of 53 clearly different pairs of molecules' rates rightly, but its differences are about as far off as the measured ones are large. Against 19 etch rates of Si, Ge and their compounds, each taken as one site's barrier, it's 27 kJ/mol (30%) off, and orders only 16 of 21 clear pairs rightly, so it doesn't predict selectivities. Its 22 activation energies are 30 kJ/mol (51%) too low on average. No molecule tested an oxidation, fluoride's attack on Si, or any bond of Si or Ge but Si–O, and nothing tested HfO₂, ZrO₂, a low-k film or any III–V compound but AlN. For Si–O bonds, ωB97M-V's barriers are 13 kJ/mol (19%) too high on average for four methylsiloxanes with H₃O⁺ and OH⁻, but 30 (30%) too low against six etch rates of silica. In our own tests, three new searches in place of the one, with an earlier and less thorough way of following them up, moved 102 barriers by 4 kJ/mol (6%) on average, 13 of them by over 10, and by at most 26. Converging and vibrating the structures again in a triple-zeta basis on every atom moved 21 smaller cases' barriers by 1.2 kJ/mol (1.4%) on average, and by at most 4. The forces leave out the grid's response. Adding it, on a finer grid, moved 34 structures' free energies by 0.3 kJ/mol on average (0.4% of a typical barrier), and by at most 3.", "separate_reactants": {"about": "The zero of every level is the cluster alone at 1 mol/L, and the etchant together with its waters at 1 mol/L, each in the continuum. The etchant's waters are arranged as in a further search, for forms with fewer hydrogen bonds, whose softer vibrations lower the free energy. ", "cluster": {"centre": "Si6", "centre's_charge": 1.96, "centre's_neighbours": [{"atoms": "Si6–O5", "group": "O(Si), which leaves", "length_ang": 1.61, "bond_order": 0.76, "charge": -1.01, "hydrogen_bonds_accepted": 0}, {"atoms": "Si6–O7", "group": "OH", "length_ang": 1.638, "bond_order": 0.74, "charge": -0.92, "hydrogen_bonds_accepted": 0, "angle_from_the_leaving_atom": 113}, {"atoms": "Si6–O8", "group": "OH", "length_ang": 1.643, "bond_order": 0.73, "charge": -0.92, "hydrogen_bonds_accepted": 0, "angle_from_the_leaving_atom": 106}, {"atoms": "Si6–O9", "group": "OH", "length_ang": 1.637, "bond_order": 0.75, "charge": -0.92, "hydrogen_bonds_accepted": 0, "angle_from_the_leaving_atom": 112}], "highest_filled_eV": -10.325, "lowest_empty_eV": 0.655, "imaginary_modes_counted_as_real_per_cm": ["32i"]}, "etchant_with_its_waters": {"molecules": "HF₂⁻ + 3 H₂O", "highest_filled_eV": -11.33, "imaginary_modes_counted_as_real_per_cm": ["52i"]}}, "mechanism": "associative: the centre takes a new group, and the bond breaks afterwards", "lowest_path_found": [{"point": "the reactants' complex", "molecules": "Si₂C₃H₁₂O₄ + HF₂⁻ + 3 H₂O", "free_energy_at_25_C_kJ_per_mol": {"ωB97M-V": 17.7, "PBE0-D3(BJ)": 12.4, "r²SCAN-D4": 6.2, "LC-ωPBE-D3(BJ)": 23.3, "ωB97M-V in C-PCM": 11.2}, "energy_without_thermal_terms_by_ωB97M-V_kJ_per_mol": -64.8, "centre": "Si6", "centre's_charge": 1.92, "centre's_neighbours": [{"atoms": "Si6–O5", "group": "O(Si), which leaves", "length_ang": 1.614, "bond_order": 0.75, "charge": -1.0, "hydrogen_bonds_accepted": 0}, {"atoms": "Si6–O7", "group": "OH", "length_ang": 1.65, "bond_order": 0.71, "charge": -0.92, "hydrogen_bonds_accepted": 1, "angle_from_the_leaving_atom": 107}, {"atoms": "Si6–O8", "group": "OH", "length_ang": 1.636, "bond_order": 0.76, "charge": -0.95, "hydrogen_bonds_accepted": 0, "angle_from_the_leaving_atom": 113}, {"atoms": "Si6–O9", "group": "OH", "length_ang": 1.635, "bond_order": 0.76, "charge": -0.94, "hydrogen_bonds_accepted": 0, "angle_from_the_leaving_atom": 107}]}, {"point": "saddle 1", "what": "Between the two ends of its descents, Si6–F11 forms and H27 moves from F10 to O5.", "unstable_mode_per_cm": "76i", "that_mode_mostly_changes": ["Si6–F11"], "free_energy_at_25_C_kJ_per_mol": {"ωB97M-V": 93.1, "PBE0-D3(BJ)": 97.3, "r²SCAN-D4": 92.7, "LC-ωPBE-D3(BJ)": 99.2, "ωB97M-V in C-PCM": 95.6}, "energy_without_thermal_terms_by_ωB97M-V_kJ_per_mol": 16.8, "centre": "Si6", "centre's_charge": 1.93, "centre's_neighbours": [{"atoms": "Si6–O5", "group": "O(Si), which leaves", "length_ang": 1.643, "bond_order": 0.69, "charge": -0.96, "hydrogen_bonds_accepted": 1}, {"atoms": "Si6–O7", "group": "OH", "length_ang": 1.645, "bond_order": 0.72, "charge": -0.9, "hydrogen_bonds_accepted": 1, "angle_from_the_leaving_atom": 106}, {"atoms": "Si6–O8", "group": "OH", "length_ang": 1.642, "bond_order": 0.73, "charge": -0.91, "hydrogen_bonds_accepted": 1, "angle_from_the_leaving_atom": 106}, {"atoms": "Si6–O9", "group": "OH", "length_ang": 1.638, "bond_order": 0.74, "charge": -0.91, "hydrogen_bonds_accepted": 0, "angle_from_the_leaving_atom": 106}, {"atoms": "Si6–F11", "group": "F", "length_ang": 2.628, "bond_order": 0.08, "charge": -0.82, "hydrogen_bonds_accepted": 1, "angle_from_the_leaving_atom": 171}], "other_changing_bonds": [{"atoms": "O5–H27", "length_ang": 1.53, "bond_order": 0.17}, {"atoms": "F10–H27", "length_ang": 0.979, "bond_order": 0.62}]}, {"point": "intermediate 1", "what": "an adduct", "molecules": "Si₂C₃H₁₃O₄F + F⁻ + 3 H₂O", "free_energy_at_25_C_kJ_per_mol": {"ωB97M-V": 52.6, "PBE0-D3(BJ)": 55.8, "r²SCAN-D4": 44.1, "LC-ωPBE-D3(BJ)": 59.4, "ωB97M-V in C-PCM": 51.9}, "energy_without_thermal_terms_by_ωB97M-V_kJ_per_mol": -41.3, "centre": "Si6", "centre's_charge": 1.91, "centre's_neighbours": [{"atoms": "Si6–O5", "group": "OH(Si), which leaves", "length_ang": 1.864, "bond_order": 0.42, "charge": -0.86, "hydrogen_bonds_accepted": 0}, {"atoms": "Si6–O7", "group": "OH", "length_ang": 1.667, "bond_order": 0.71, "charge": -0.91, "hydrogen_bonds_accepted": 0, "angle_from_the_leaving_atom": 87}, {"atoms": "Si6–O8", "group": "OH", "length_ang": 1.679, "bond_order": 0.67, "charge": -0.88, "hydrogen_bonds_accepted": 1, "angle_from_the_leaving_atom": 88}, {"atoms": "Si6–O9", "group": "OH", "length_ang": 1.667, "bond_order": 0.71, "charge": -0.91, "hydrogen_bonds_accepted": 1, "angle_from_the_leaving_atom": 91}, {"atoms": "Si6–F11", "group": "F", "length_ang": 1.713, "bond_order": 0.5, "charge": -0.65, "hydrogen_bonds_accepted": 0, "angle_from_the_leaving_atom": 179}]}, {"point": "saddle 2", "what": "Between the two ends of its descents, Si6–O5 breaks.", "unstable_mode_per_cm": "116i", "that_mode_mostly_changes": ["O5–Si6"], "free_energy_at_25_C_kJ_per_mol": {"ωB97M-V": 46.3, "PBE0-D3(BJ)": 52.0, "r²SCAN-D4": 41.2, "LC-ωPBE-D3(BJ)": 56.2, "ωB97M-V in C-PCM": 49.3}, "energy_without_thermal_terms_by_ωB97M-V_kJ_per_mol": -40.3, "note": "By ωB97M-V, with the thermal terms, it lies under a neighbouring minimum, and so is no barrier from that side.", "centre": "Si6", "centre's_charge": 1.94, "centre's_neighbours": [{"atoms": "Si6–O5", "group": "OH(Si), which leaves", "length_ang": 2.228, "bond_order": 0.22, "charge": -0.85, "hydrogen_bonds_accepted": 0}, {"atoms": "Si6–O7", "group": "OH", "length_ang": 1.657, "bond_order": 0.71, "charge": -0.92, "hydrogen_bonds_accepted": 0, "angle_from_the_leaving_atom": 81}, {"atoms": "Si6–O8", "group": "OH", "length_ang": 1.639, "bond_order": 0.76, "charge": -0.94, "hydrogen_bonds_accepted": 0, "angle_from_the_leaving_atom": 85}, {"atoms": "Si6–O9", "group": "OH", "length_ang": 1.635, "bond_order": 0.76, "charge": -0.94, "hydrogen_bonds_accepted": 0, "angle_from_the_leaving_atom": 85}, {"atoms": "Si6–F10", "group": "F", "length_ang": 1.664, "bond_order": 0.54, "charge": -0.63, "hydrogen_bonds_accepted": 0, "angle_from_the_leaving_atom": 177}]}, {"point": "the products' complex", "molecules": "SiC₃H₁₀O + SiH₃O₃F + F⁻ + 3 H₂O", "free_energy_at_25_C_kJ_per_mol": {"ωB97M-V": 20.4, "PBE0-D3(BJ)": 13.1, "r²SCAN-D4": 4.0, "LC-ωPBE-D3(BJ)": 28.0, "ωB97M-V in C-PCM": 17.1}, "energy_without_thermal_terms_by_ωB97M-V_kJ_per_mol": -65.9, "centre": "Si6", "centre's_charge": 1.98, "centre's_neighbours": [{"atoms": "Si6–O5", "group": "OH(Si), which leaves", "length_ang": 4.145, "bond_order": 0, "charge": -0.87, "hydrogen_bonds_accepted": 2}, {"atoms": "Si6–O7", "group": "OH", "length_ang": 1.626, "bond_order": 0.77, "charge": -0.95, "hydrogen_bonds_accepted": 0}, {"atoms": "Si6–O8", "group": "OH", "length_ang": 1.618, "bond_order": 0.79, "charge": -0.96, "hydrogen_bonds_accepted": 0}, {"atoms": "Si6–O9", "group": "OH", "length_ang": 1.623, "bond_order": 0.78, "charge": -0.96, "hydrogen_bonds_accepted": 0}, {"atoms": "Si6–F10", "group": "F", "length_ang": 1.614, "bond_order": 0.61, "charge": -0.6, "hydrogen_bonds_accepted": 0}]}], "barrier": {"at_25_C_kJ_per_mol": {"ωB97M-V": 93.1, "PBE0-D3(BJ)": 97.3, "r²SCAN-D4": 92.7, "LC-ωPBE-D3(BJ)": 99.2, "ωB97M-V in C-PCM": 95.6}, "range_over_the_methods_kJ_per_mol": 6.5, "that_range_as_percent_of_ωB97M-V's_barrier": 7, "by_ωB97M-V_it_runs": "from the separate reactants to saddle 1", "its_parts_by_ωB97M-V_kJ_per_mol": {"energy_in_a_vacuum": -12.1, "the_continuum": 28.9, "zero_point_energy": 13.9, "thermal_enthalpy": -3.8, "minus_T_times_entropy": 66.2}, "the_same_rise_by_the_structures'_B3LYP-D4_kJ_per_mol": 92.4}, "rates": [{"celsius": 25, "barrier_by_ωB97M-V_kJ_per_mol": 93.1, "log10_of_the_rate_per_second_with_1_mol_per_L_of_etchant": {"ωB97M-V": -3.5, "PBE0-D3(BJ)": -4.3, "r²SCAN-D4": -3.4, "LC-ωPBE-D3(BJ)": -4.6, "ωB97M-V in C-PCM": -4.0}, "log10_of_the_dilute_rate_constant_from_the_separate_reactants_by_ωB97M-V_L_per_mol_s": -3.5}, {"celsius": 80, "barrier_by_ωB97M-V_kJ_per_mol": 105.0, "log10_of_the_rate_per_second_with_1_mol_per_L_of_etchant": {"ωB97M-V": -2.7, "PBE0-D3(BJ)": -3.3, "r²SCAN-D4": -2.6, "LC-ωPBE-D3(BJ)": -3.6, "ωB97M-V in C-PCM": -3.0}}], "net_reaction": {"about": "That bond's reaction with the neutral reagent, between separate molecules in the continuum with no explicit water, each at 1 mol/L but for water, which is pure. Against eight measured equilibria, ωB97M-V's net reactions are 28 kJ/mol (109%) too favourable for the four in which HF replaces a borate's OH, and 6 (47%) off on average for the rest. Against the NBS tables (Wagman et al., J. Phys. Chem. Ref. Data 11, Suppl. 2, 1982), ωB97M-V in SMD hydrates a lone HF 14 kJ/mol (43%) too weakly, and a water 4 kJ/mol (16%) too strongly, which by itself makes the side with HF too high.", "smiles": "C[Si](C)(C)O[Si](O)(O)O + F >> C[Si](C)(C)O + O[Si](O)(O)F", "free_energy_at_25_C_kJ_per_mol": {"ωB97M-V": -28.4, "PBE0-D3(BJ)": -26.6, "r²SCAN-D4": -31.7, "LC-ωPBE-D3(BJ)": -24.6, "CCSD(T)": -28.3, "ωB97M-V in C-PCM": -26.0}, "energy_without_thermal_terms_by_ωB97M-V_kJ_per_mol": -16.1}, "other_saddles_or_held_points": {"about": "These are the structures' own B3LYP-D4 energies, with no thermal terms, above the reactants' complex. None is on the paths above.", "list": [{"between": ["the reactants' complex", "an adduct"], "is_a_saddle": true, "energy_kJ_per_mol": 58.8, "changing_bonds_ang": ["Si–F 2.15"]}, {"between": ["intermediate 1", "an adduct"], "is_a_saddle": true, "energy_kJ_per_mol": 101.9, "changing_bonds_ang": ["O–H 1.23", "F–H 1.37", "O–H 1.19", "O–H 1.03", "O–H 1.06", "O–H 1.53"]}]}, "starts_in_the_search": 9679, "series": ["Si(OH)₃ bound to another Si through O, in which what changes is the group that leaves", "Si(OH)₃–OSi(CH₃)₃ with each etchant"], "structures_ang": {"the separate cluster": ["C 0.528 1.488 2.069", "Si 0.647 0.422 0.548", "C 1.447 1.340 -0.864", "C 1.530 -1.180 0.903", "O -0.928 0.057 0.106", "Si -1.859 -0.747 -0.932", "O -2.754 -1.910 -0.203", "O -0.844 -1.360 -2.069", "O -3.027 0.198 -1.583", "H 0.018 0.955 2.888", "H -0.031 2.415 1.860", "H 1.535 1.771 2.421", "H 0.890 2.262 -1.099", "H 1.481 0.718 -1.773", "H 2.481 1.623 -0.605", "H 1.024 -1.739 1.708", "H 1.561 -1.822 0.007", "H 2.569 -0.990 1.221", "H -2.290 -2.606 0.285", "H -1.220 -1.874 -2.798", "H -2.757 0.979 -2.088"], "the reactants' complex": ["C 0.031 3.246 -0.751", "Si 1.383 1.963 -0.760", "C 1.297 0.909 -2.297", "C 3.060 2.753 -0.572", "O 1.162 0.980 0.574", "Si 0.480 -0.380 1.114", "O -1.150 -0.130 1.157", "O 0.811 -1.673 0.167", "O 1.096 -0.656 2.603", "F -2.554 -3.705 0.275", "F -2.362 -2.263 2.075", "O -1.102 -2.325 -1.625", "O -0.299 -2.720 3.710", "O -2.319 0.173 -1.351", "H 0.059 3.842 0.176", "H 0.147 3.937 -1.603", "H -0.962 2.775 -0.827", "H 2.074 0.128 -2.286", "H 1.448 1.529 -3.197", "H 0.315 0.417 -2.384", "H 3.117 3.339 0.360", "H 3.856 1.991 -0.548", "H 3.264 3.433 -1.416", "H -1.683 -0.892 1.510", "H 0.148 -1.914 -0.535", "H 0.689 -1.424 3.081", "H -2.473 -3.060 1.100", "H -1.593 -1.472 -1.663", "H -1.649 -2.889 -1.039", "H 0.080 -3.588 3.504", "H -1.105 -2.651 3.141", "H -1.981 0.178 -0.426", "H -3.284 0.149 -1.266"], "saddle 1": ["C -1.465 -1.032 -2.044", "Si -0.588 0.442 -1.331", "C 0.690 1.110 -2.506", "C -1.776 1.747 -0.751", "O 0.239 -0.146 0.047", "Si 1.464 0.402 0.995", "O 2.826 -0.313 0.411", "O 1.100 -0.095 2.517", "O 1.474 2.031 0.825", "F -0.538 -2.415 0.781", "F 3.433 0.902 2.662", "O -2.980 -1.211 1.636", "O -1.538 0.519 3.358", "O 2.465 -2.402 -1.439", "H -2.225 -1.427 -1.351", "H -0.755 -1.842 -2.279", "H -1.974 -0.743 -2.979", "H 1.238 1.960 -2.069", "H 1.419 0.330 -2.777", "H 0.202 1.459 -3.431", "H -2.483 1.330 -0.015", "H -1.246 2.591 -0.282", "H -2.359 2.137 -1.602", "H 3.550 -0.119 1.047", "H 1.904 0.161 3.043", "H 2.173 2.465 1.343", "H -0.212 -1.544 0.476", "H -3.261 -0.708 0.856", "H -2.238 -1.758 1.315", "H -2.064 -0.058 2.764", "H -0.608 0.317 3.127", "H 1.503 -2.399 -1.559", "H 2.630 -1.689 -0.786"], "intermediate 1": ["C -1.942 -0.308 -1.884", "Si -1.031 1.069 -1.021", "C 0.355 1.730 -2.067", "C -2.219 2.406 -0.503", "O -0.366 0.350 0.382", "Si 1.105 0.770 1.446", "O 0.634 2.365 1.341", "O 2.076 0.109 0.247", "O 0.537 -0.228 2.654", "F -1.547 -1.426 1.440", "F 2.470 1.164 2.404", "O 1.862 -2.780 2.634", "O 0.043 -3.411 0.576", "O 1.514 -2.027 -1.338", "H -2.752 -0.710 -1.254", "H -1.267 -1.137 -2.147", "H -2.396 0.072 -2.814", "H 0.953 2.479 -1.527", "H 1.023 0.923 -2.402", "H -0.072 2.215 -2.962", "H -2.966 2.009 0.205", "H -1.701 3.249 -0.023", "H -2.759 2.789 -1.385", "H 1.247 2.973 1.778", "H 3.021 0.137 0.457", "H -0.293 -0.715 2.461", "H -0.951 -0.460 0.789", "H 1.545 -1.865 2.773", "H 1.270 -3.105 1.917", "H 0.523 -2.967 -0.161", "H -0.606 -2.734 0.883", "H 0.995 -1.721 -2.096", "H 1.693 -1.214 -0.804"], "saddle 2": ["C -2.218 0.803 0.075", "Si -0.546 1.073 -0.711", "C -0.570 0.688 -2.531", "C 0.035 2.816 -0.388", "O 0.521 -0.014 0.017", "Si 2.455 -0.922 -0.614", "O 2.671 0.604 -1.225", "O 2.689 -1.170 0.989", "O 1.533 -1.979 -1.455", "F 3.924 -1.531 -1.104", "F 0.548 -0.734 2.465", "O -1.028 -2.665 -0.826", "O -0.325 1.539 3.503", "O -1.387 -2.394 1.876", "H -2.169 0.960 1.165", "H -2.587 -0.218 -0.110", "H -2.953 1.515 -0.336", "H 0.430 0.800 -2.977", "H -0.919 -0.340 -2.714", "H -1.255 1.379 -3.049", "H 0.098 3.013 0.695", "H 1.029 2.996 -0.828", "H -0.670 3.544 -0.823", "H 3.505 0.708 -1.708", "H 1.949 -1.023 1.626", "H 0.586 -2.114 -1.202", "H 0.382 -0.220 0.982", "H -1.181 -2.577 0.150", "H -1.105 -3.614 -1.005", "H 0.008 0.690 3.117", "H -0.562 2.077 2.733", "H -2.216 -1.925 2.056", "H -0.670 -1.766 2.159"], "the products' complex": ["C -2.714 1.066 0.225", "Si -1.063 1.703 -0.370", "C -1.069 2.016 -2.206", "C -0.562 3.225 0.586", "O 0.094 0.504 -0.136", "Si 2.770 -2.567 0.626", "O 3.668 -1.321 0.094", "O 2.035 -2.288 2.039", "O 1.797 -3.170 -0.525", "F 3.840 -3.733 0.946", "F 0.314 -0.464 2.205", "O 2.415 0.407 -1.495", "O -0.608 -2.102 -0.811", "O -1.670 -2.125 1.761", "H -2.677 0.821 1.300", "H -3.007 0.156 -0.323", "H -3.501 1.825 0.077", "H -0.076 2.349 -2.553", "H -1.338 1.103 -2.761", "H -1.799 2.801 -2.464", "H -0.497 3.009 1.665", "H 0.421 3.597 0.252", "H -1.298 4.034 0.447", "H 3.239 -0.672 -0.534", "H 1.357 -1.538 2.118", "H 0.871 -2.796 -0.633", "H 0.215 0.161 0.805", "H 2.213 0.007 -2.355", "H 1.540 0.471 -1.029", "H -0.373 -1.148 -0.759", "H -1.077 -2.245 0.046", "H -0.965 -1.466 2.001", "H -2.495 -1.618 1.761"]}, "run_times": ["search by a learned potential (OrbMol-v2) plus a model of solvation (33 atoms): 802 s on 32 vCPUs (AMD EPYC).", "convergence of saddles, with the descents to their ends, by B3LYP-D4 in C-PCM water, in PySCF, 4 runs (33 atoms): 536 to 1,672 s each on 16 vCPUs (AMD EPYC).", "relaxation of the lowest candidates by B3LYP-D4 in C-PCM water, in PySCF, 3 runs (33 atoms): 498 to 652 s each on 16 vCPUs (AMD EPYC).", "vibrations by B3LYP-D4 in C-PCM water, in PySCF, 5 runs (33 atoms): 825 to 1,029 s each on 32 vCPUs (AMD EPYC, Intel Xeon).", "def2-TZVPD single points in PySCF, in four functionals in SMD water, and in ωB97M-V also in C-PCM and a vacuum, 6 runs (33 atoms): 897 to 1,087 s each on 8 vCPUs (AMD EPYC, Intel Xeon).", "search by a learned potential (OrbMol-v2) plus a model of solvation, 3 runs (12 to 21 atoms): 20 to 333 s each on 16 vCPUs (AMD EPYC, Intel Xeon).", "relaxation of the lowest candidates by B3LYP-D4 in C-PCM water, in PySCF (21 atoms): 327 s on 8 vCPUs (AMD EPYC).", "vibrations by B3LYP-D4 in C-PCM water, in PySCF (21 atoms): 338 s on 16 vCPUs (AMD EPYC).", "relaxation of the lowest candidates by B3LYP-D4 in C-PCM water, in PySCF, 4 runs (2 to 15 atoms): 12 to 105 s each on 4 vCPUs (AMD EPYC).", "vibrations by B3LYP-D4 in C-PCM water, in PySCF, 4 runs (2 to 15 atoms): 7 to 264 s each on 4 vCPUs (AMD EPYC).", "search by a learned potential (OrbMol-v2) plus a model of solvation, 2 runs (2 to 8 atoms): 11 to 142 s each on 4 vCPUs (AMD EPYC).", "def2-TZVPD single points in PySCF, in four functionals in SMD water, and in ωB97M-V also in C-PCM and a vacuum, 5 runs (2 to 21 atoms): 11 to 441 s each on 4 vCPUs (AMD EPYC, Intel Xeon)."]}